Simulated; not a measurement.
{"formula": "Sc2Se2S", "space_group": "C2/m", "property": "electric field gradients and quadrupole couplings", "method": {"name": "r²SCAN", "program": "dft", "known_error": "In our tests on 74 crystals, 83 quadrupole couplings of various elements lay typically 10% from the measured ones, and within 25% four times in five, though small ones can be far off."}, "notes": ["The gradients are for atoms at rest. Vzz is the tensor's principal value of largest size. A coupling is the size of eQVzz/h, for the isotope's tabulated quadrupole moment Q (Stone, IAEA, INDC(NDS)-0833, 2021). A site's number counts its element's sites in the structure's order.", "The remaining notes are on the crystal's structure and ground state.", "The gap in r²SCAN is typically 20 to 30% too narrow, by our tests."], "caution": "Some of these results are doubtful; see the notes after them.", "structure": {"cell": {"a": 12.146, "b": 5.434, "c": 7.76, "beta": 112.04}, "sites": [["Sc", "4i", 0.0078, 0, 0.279], ["Sc", "4i", 0.3284, 0, 0.9026], ["Se", "4i", 0.1663, 0, 0.0789], ["Se", "4i", 0.4914, 0, 0.756], ["S", "4i", 0.154, 0, 0.602]], "relaxed_in": "r²SCAN", "starting_structure": "a calculated one from the Alexandria database"}, "values": {"sites": {"Sc1": {"Vzz_1e21_V_per_m2": 1.69, "asymmetry": 0.91, "Vzz_axis": "along b (towards a neighbouring Se)", "isotope": "45Sc", "quadrupole_coupling_size_MHz": 9.0, "highest_NQR_line_MHz": 1.76}, "Sc2": {"Vzz_1e21_V_per_m2": -2.49, "asymmetry": 0.9, "Vzz_axis": "along its bonds to S and Se", "isotope": "45Sc", "quadrupole_coupling_size_MHz": 13.3, "highest_NQR_line_MHz": 2.6}, "Se1": {"Vzz_1e21_V_per_m2": -5.96, "asymmetry": 0.25}, "Se2": {"Vzz_1e21_V_per_m2": 5.81, "asymmetry": 0.63}, "S": {"Vzz_1e21_V_per_m2": -1.38, "asymmetry": 0.34, "isotope": "33S", "quadrupole_coupling_size_MHz": 2.32, "highest_NQR_line_MHz": 1.18}}}, "ground_state": {"method": "r²SCAN", "program": "dft", "energy_above_hull_meV_per_atom": 68, "magnetic_order": "none"}, "notes_on_the_results": {"notes": ["Where the asymmetry is near 1, Vzz's sign and axis say little.", "The remaining notes are on the crystal's structure and ground state.", "Another structure of this formula, one from Alexandria in space group Immm, lies 33 meV per atom below the crystal."]}, "run_times": {"this_property": ["r²SCAN single point with electric field gradients (10 atoms, 200 k-points): 19 s on 4 vCPUs (AMD EPYC)."]}}